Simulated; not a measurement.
{"formula": "LaRu2RhB2", "space_group": "Cmmm", "property": "surface energy and work function", "of": {"face": "(0 0 1)", "termination": "half a plane of LaB2, with Ru2Rh at 1.50 Å beneath it as cut"}, "method": {"name": "r²SCAN on a slab", "program": "dft", "known_error": "In our r²SCAN tests, work functions were 0.2 eV too low on average and up to 0.7 (37 faces of 16 crystals), and five elements' mean surface energies within 21% of measurement; compounds' are untested."}, "notes": ["The surface stress is rough: in our test on one face of a metal, it went from 0.8 to 1.9 N/m with the mesh and the thickness.", "The cut leaves half of one plane on each side, and a face that ends in a whole plane can have very different values.", "The cut breaks 14.8 La–Ru (3.16 Å), 14.8 Ru–B (2.19 Å), 7.4 La–B (3.27 Å), 7.4 La–Rh (3.20 Å), 7.4 Rh–B (2.24 Å), 7.4 Ru–Ru (3.01 Å), 3.7 La–La (3.01 Å) and 3.7 Rh–Rh (3.01 Å) bonds per nm², for the two new faces together.", "The slab is bare and stoichiometric. A learned potential (PET-OMat) chose its cut and starting positions, from which r²SCAN relaxed it. A reconstruction may have been missed, and no other thickness was tried."], "values": {"surface_energy_J_per_m2": 2.14, "work_function_eV": 2.97, "tensile_surface_stress_averaged_over_directions_N_per_m": -0.3, "outer_atoms_move_out_from_slab_middle_A": {"B": -0.35, "La": 0.15}}, "structure": {"cell": {"a": 5.639, "b": 9.587, "c": 3.008}, "sites": [["La", "2a", 0, 0, 0], ["Ru", "4f", 0.25, 0.25, 0.5], ["Rh", "2c", 0.5, 0, 0.5], ["B", "4i", 0, 0.3269, 0]], "relaxed_in": "r²SCAN", "starting_structure": "a guess, made by putting other elements into another crystal's structure, and relaxing or resizing it with learned potentials", "slab": {"atoms": 60, "thickness_A": 15.0, "surface_cell": {"a": 5.56, "b": 9.72, "gamma": 90.9}}}, "ground_state": {"method": "r²SCAN", "program": "dft", "energy_above_hull_meV_per_atom": 28, "magnetic_order": "none"}, "notes_on_the_results": {"notes": ["Another cut of this face gives 2.22 J/m², as the mean of its two sides."]}, "run_times": {"this_property": ["The learned potential PET-OMat, first guess at the structure, which DFT may not use (6 atoms): 8 s on 4 vCPUs (AMD EPYC).", "The learned potential PET-OMat, screening and relaxations of candidate slabs, 3 runs (at most 112 atoms): from 56 s (1 face) to 2.8 min (12 faces) on 16 vCPUs (AMD EPYC), summing to 4.7 min.", "r²SCAN relaxation in a fixed cell, 6 runs (cell with vacuum, 6 steps): from 22 s (18 atoms, 84 k-points) to 93 s (60 atoms, 28 k-points) on 16 vCPUs (AMD EPYC), summing to 5.0 min.", "r²SCAN single point, 11 runs: from 13 s (6 atoms, 2,520 k-points) to 90 s (60 atoms, 60 k-points, cell with vacuum) on 16 vCPUs, summing to 6.3 min.", "r²SCAN single point (6 atoms, 2,200 k-points): 34 s on 4 vCPUs (Intel Xeon).", "Together these used 4.3 vCPU-hours.", "These runs were for 6 cuts of its faces together."]}}